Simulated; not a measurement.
{"formula": "LaY2Ru", "space_group": "Cmcm", "property": "magnetic ground state among collinear orders", "method": {"name": "r²SCAN", "program": "dft", "known_error": "On metals with no moment on V to Ni or in an f shell in our tests, it told rightly whether a magnet has a net moment or is an antiferromagnet in 4 of 7, gave moments to 7 of 18 that have no magnetic order, and made weak magnets' moments several times too large. Its competing phases and elements may have used any of our builds. Put on one zero, their energies agreed within 0.13 meV per atom in nine of ten, but about one magnetic run in fifty ended in another state."}, "notes": ["The moments are spins alone, and a site's is that within a sphere whose radius is about 0.4 of its atom's shortest bond."], "caution": "Some of these results are doubtful; see the notes after them.", "structure": {"cell": {"a": 3.875, "b": 12.397, "c": 9.556}, "sites": [["La", "4c", 0, 0.0831, 0.25], ["Y", "8f", 0, 0.3533, 0.0749], ["Ru", "4c", 0, 0.737, 0.25]], "relaxed_in": "r²SCAN", "starting_structure": "a calculated one from the Alexandria database"}, "values": {"magnetic_order": "ferromagnetic", "kind_of_order_is_decided_in_this_method": false, "net_moment_μB_per_formula_unit": 0.35, "magnetisation_T": 0.035, "site_moments_μB": {"La": 0.03, "Y": 0.03}, "spin_polarisation_at_fermi_level_percent": -15}, "ground_state": {"method": "r²SCAN", "program": "dft", "energy_above_hull_meV_per_atom": 38}, "notes_on_the_results": {"notes": ["The polarisation is averaged over about 0.1 eV, and is negative since it favours the minority spin.", "Another structure of this formula, one from Alexandria in space group Pnma, lies 38 meV per atom below the crystal.", "The magnetic order is undecided, since a rougher run with opposed spins, which are slight within the atomic spheres, ended near or below parallel spins and wasn't followed up. The values are for the lowest of the other states. DFT often gives a metal weak moments that the real one lacks, so this one's may not be real.", "No state is clearly lower than this one, of those found from nine collinear starts. One rougher run, whose opposed spins are slight within the atomic spheres, ended 0.7 meV per La or Y atom above parallel spins, and isn't counted among the other states."]}}